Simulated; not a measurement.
{"formula": "Li2B2Se5", "space_group": "C2/c", "property": "dielectric response", "method": {"name": "r²SCAN perturbation theory, at 0 K", "program": "dft", "known_error": "In our tests against measurements, in r²SCAN, electronic permittivities of main-group and closed-shell compounds were typically 4% too high (65 crystals), and static ones under 20 were 4% off (85, mostly measured at room temperature)."}, "notes": ["The indices and the reflectance, at normal incidence, hold well below the gap and above the vibrations, and the polarisability is by Clausius and Mossotti's relation. A single permittivity is a mean over directions, and the single index and the reflectance follow from the mean electronic permittivity. The principal indices are listed lowest first, and the birefringence is their spread.", "Tensors have x along a and y in the plane of a and b, and a Born tensor is that of the atom at its site's listed position, with a row for each direction of the field. An element's sites are numbered in the structure's order.", "The listed frequencies are harmonic, at Γ and transverse, with each degenerate set given once. Stability away from Γ wasn't calculated.", "The remaining notes are on the crystal's structure and ground state.", "The gap in r²SCAN is typically 20 to 30% too narrow, by our tests."], "caution": "Some of these results are doubtful; see the notes after them.", "structure": {"cell": {"a": 10.71, "b": 5.333, "c": 12.472, "beta": 109.99}, "sites": [["Li", "8f", 0.1237, 0.0207, 0.4323], ["B", "8f", 0.141, 0.4475, 0.7077], ["Se", "4e", 0, 0.7543, 0.25], ["Se", "8f", 0.0655, 0.3384, 0.061], ["Se", "8f", 0.245, 0.3195, 0.3391]], "relaxed_in": "r²SCAN", "starting_structure": "a measured one from the Crystallography Open Database"}, "values": {"static_permittivity": 9.39, "electronic_permittivity": 6.51, "ionic_permittivity": 2.87, "refractive_index": 2.55, "principal_refractive_indices": [2.349, 2.615, 2.679], "birefringence": 0.329, "reflectance_below_the_gap": 0.191, "electronic_polarisability_Å3_per_formula_unit": 25.9, "static_permittivity_tensor": [[8.08, 0, 0.93], [0, 10.3, 0], [0.93, 0, 9.81]], "electronic_permittivity_tensor": [[5.95, 0, 0.72], [0, 6.84, 0], [0.72, 0, 6.75]], "born_charges_e": [{"site": "Li", "mean": 1.24, "tensor": [[1.11, 0.13, -0.18], [0.17, 1.33, -0.18], [-0.11, -0.01, 1.28]]}, {"site": "B", "mean": 1.56, "tensor": [[1.45, 0.23, 0.17], [-0.33, 1.59, 0.25], [-0.04, -0.24, 1.63]]}, {"site": "Se1", "mean": -1.27, "tensor": [[-1.45, 0, 0.04], [0, -1.08, 0], [0.21, 0, -1.29]]}, {"site": "Se2", "mean": -0.64, "tensor": [[-0.62, -0.35, 0.09], [-0.39, -0.55, -0.56], [0.14, -0.87, -0.74]]}, {"site": "Se3", "mean": -1.52, "tensor": [[-1.21, 0, -0.09], [-0.06, -1.83, 0.16], [-0.1, -0.16, -1.53]]}], "infrared_active_frequencies_cm-1": [78, 84, 98, 101, 120, 152, 164, 171, 189, 196, 197, 209, 220, 250, 270, 288, 325, 333, 509, 535, 582, 583, 613, 624], "permittivity_that_each_adds": [0.0, 0.02, 0.23, 0.01, 0.0, 0.07, 0.0, 0.05, 0.09, 0.47, 0.05, 0.05, 0.19, 0.0, 0.46, 0.16, 0.27, 0.22, 0.16, 0.12, 0.06, 0.0, 0.06, 0.11], "other_optical_frequencies_cm-1": [53, 72, 97, 106, 109, 110, 128, 181, 186, 187, 201, 215, 220, 222, 249, 256, 259, 279, 281, 333, 339, 510, 541, 579, 596, 627, 645], "highest_polar_longitudinal_frequency_cm-1": 642}, "ground_state": {"method": "r²SCAN", "program": "dft", "energy_above_hull_meV_per_atom": 0, "magnetic_order": "none"}, "notes_on_the_results": {"notes": ["The k-mesh may be coarse for the vibrations. It wasn't refined further, since a small error in their forces would change the static permittivity by under 4%.", "Of the 2.87 that the ions add to the mean permittivity, 0.47 comes from the vibration at 196 cm⁻¹ (kinetic energy 83% Li and 17% Se), 0.46 from that at 270 cm⁻¹ (87% Li and 13% Se) and 0.27 from that at 325 cm⁻¹ (92% Li). The lowest vibration that adds 0.1 or more is at 98 cm⁻¹ (98% Se), and adds 0.23. The polar vibrations' mean frequency, weighted by what each adds and taken over inverse squares, is 207 cm⁻¹. That leaves out those under 98 cm⁻¹, which together add only 0.02.", "The lowest optical vibration's kinetic energy is 92% Se, and the highest one's 94% B.", "The structure's symmetry forbids piezoelectricity."]}, "run_times": {"this_property": ["r²SCAN DFPT Γ-point phonons, permittivity and Born charges with their ground state (18 atoms, 50 k-points, further k-points of its own for the field's response): 71 s on 16 vCPUs (AMD EPYC)."]}}